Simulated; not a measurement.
{"formula": "C20H14Br4N6O6", "space_group": "P-1", "property": "electric field gradients and quadrupole couplings", "method": {"name": "r²SCAN+rVV10", "program": "dft", "known_error": "In our tests on 74 crystals, 83 quadrupole couplings of various elements lay typically 10% from the measured ones, and within 25% four times in five, though small ones can be far off."}, "notes": ["The gradients are for atoms at rest. Vzz is the tensor's principal value of largest size. A coupling is the size of eQVzz/h, for the isotope's tabulated quadrupole moment Q (Stone, IAEA, INDC(NDS)-0833, 2021). A site's number counts its element's sites in the structure's order.", "Our tests had no ²H, and no ¹⁴N in a molecule. Where water or a CH₃, NH₃ or NH₄ group turns, a measured coupling is an average, and can be far smaller."], "caution": "Some of these results are doubtful; see the notes after them.", "values": {"sites": {"C1": {"Vzz_1e21_V_per_m2": 1.63, "asymmetry": 0.03}, "C2": {"Vzz_1e21_V_per_m2": 3.43, "asymmetry": 0.59}, "C3": {"Vzz_1e21_V_per_m2": -2.41, "asymmetry": 0.93}, "C4": {"Vzz_1e21_V_per_m2": -2.3, "asymmetry": 0.81}, "C5": {"Vzz_1e21_V_per_m2": 4.15, "asymmetry": 0.08}, "C6": {"Vzz_1e21_V_per_m2": 3.36, "asymmetry": 0.07}, "C7": {"Vzz_1e21_V_per_m2": 3.23, "asymmetry": 0.17}, "C8": {"Vzz_1e21_V_per_m2": 3.07, "asymmetry": 0.66}, "C9": {"Vzz_1e21_V_per_m2": 2.03, "asymmetry": 0.82}, "C10": {"Vzz_1e21_V_per_m2": 2.78, "asymmetry": 0.61}, "H1": {"Vzz_1e21_V_per_m2": 2.81, "asymmetry": 0.03, "isotope": "2H", "quadrupole_coupling_size_MHz": 0.194, "highest_NQR_line_MHz": 0.147}, "H2": {"Vzz_1e21_V_per_m2": 2.79, "asymmetry": 0.05, "isotope": "2H", "quadrupole_coupling_size_MHz": 0.193, "highest_NQR_line_MHz": 0.147}, "H3": {"Vzz_1e21_V_per_m2": 2.86, "asymmetry": 0.04, "isotope": "2H", "quadrupole_coupling_size_MHz": 0.197, "highest_NQR_line_MHz": 0.15}, "H4": {"Vzz_1e21_V_per_m2": 1.58, "asymmetry": 0.1, "isotope": "2H", "quadrupole_coupling_size_MHz": 0.109, "highest_NQR_line_MHz": 0.084}, "H5": {"Vzz_1e21_V_per_m2": 4.3, "asymmetry": 0.1, "isotope": "2H", "quadrupole_coupling_size_MHz": 0.297, "highest_NQR_line_MHz": 0.23}, "H6": {"Vzz_1e21_V_per_m2": 2.78, "asymmetry": 0.08, "isotope": "2H", "quadrupole_coupling_size_MHz": 0.192, "highest_NQR_line_MHz": 0.148}, "H7": {"Vzz_1e21_V_per_m2": 2.63, "asymmetry": 0.16, "isotope": "2H", "quadrupole_coupling_size_MHz": 0.182, "highest_NQR_line_MHz": 0.144}, "O1": {"Vzz_1e21_V_per_m2": -14.4, "asymmetry": 0.05, "isotope": "17O", "quadrupole_coupling_size_MHz": 8.92, "highest_NQR_line_MHz": 2.68}, "O2": {"Vzz_1e21_V_per_m2": 11.9, "asymmetry": 0.1, "isotope": "17O", "quadrupole_coupling_size_MHz": 7.39, "highest_NQR_line_MHz": 2.21}, "O3": {"Vzz_1e21_V_per_m2": -13.7, "asymmetry": 0.81, "isotope": "17O", "quadrupole_coupling_size_MHz": 8.45, "highest_NQR_line_MHz": 2.3}, "N1": {"Vzz_1e21_V_per_m2": -8.7, "asymmetry": 0.22, "isotope": "14N", "quadrupole_coupling_size_MHz": 4.3, "highest_NQR_line_MHz": 3.46}, "N2": {"Vzz_1e21_V_per_m2": -11.5, "asymmetry": 0.21, "isotope": "14N", "quadrupole_coupling_size_MHz": 5.71, "highest_NQR_line_MHz": 4.58}, "N3": {"Vzz_1e21_V_per_m2": -11.7, "asymmetry": 0.21, "isotope": "14N", "quadrupole_coupling_size_MHz": 5.78, "highest_NQR_line_MHz": 4.64}, "Br1": {"Vzz_1e21_V_per_m2": 79.4, "asymmetry": 0.08, "Vzz_axis": "towards a neighbouring C", "isotope": "79Br", "quadrupole_coupling_size_MHz": 593, "highest_NQR_line_MHz": 297}, "Br2": {"Vzz_1e21_V_per_m2": 79.5, "asymmetry": 0.08, "Vzz_axis": "towards a neighbouring C", "isotope": "79Br", "quadrupole_coupling_size_MHz": 593, "highest_NQR_line_MHz": 297}}}, "structure": {"cell": {"a": 8.411, "b": 8.569, "c": 9.634, "alpha": 93.13, "beta": 112.79, "gamma": 114.37}, "sites": [["C", "2i", 0.0419, 0.1296, 0.419], ["C", "2i", 0.0813, 0.2647, 0.3262], ["C", "2i", 0.0843, 0.8886, 0.5159], ["C", "2i", 0.1262, 0.0177, 0.4351], ["C", "2i", 0.1311, 0.3425, 0.9349], ["C", "2i", 0.1884, 0.4509, 0.8432], ["C", "2i", 0.2056, 0.225, 0.9739], ["C", "2i", 0.3162, 0.4353, 0.7921], ["C", "2i", 0.3348, 0.2202, 0.9191], ["C", "2i", 0.4231, 0.1025, 0.9616], ["H", "2i", 0.0314, 0.3493, 0.9769], ["H", "2i", 0.1359, 0.5463, 0.8125], ["H", "2i", 0.1652, 0.1383, 0.0454], ["H", "2i", 0.2743, 0.5001, 0.3403], ["H", "2i", 0.3401, 0.7474, 0.2949], ["H", "2i", 0.3642, 0.5168, 0.7194], ["H", "2i", 0.4306, 0.6579, 0.2247], ["O", "2i", 0.0329, 0.7669, 0.8095], ["O", "2i", 0.2454, 0.4106, 0.4075], ["O", "2i", 0.3202, 0.6328, 0.2515], ["N", "2i", 0.3882, 0.3228, 0.8282], ["N", "2i", 0.4292, 0.0464, 0.09], ["N", "2i", 0.4933, 0.0587, 0.8709], ["Br", "2i", 0.1886, 0.73, 0.5336], ["Br", "2i", 0.2921, 0.0453, 0.3411]], "relaxed_in": "r²SCAN+rVV10", "starting_structure": "a measured one from the Crystallography Open Database"}, "ground_state": {"method": "r²SCAN+rVV10", "program": "dft", "energy_above_hull_meV_per_atom": 332, "magnetic_order": "none"}, "notes_on_the_results": {"notes": ["By Löwdin's projections, Br1's p orbital along the axis of Vzz holds 1.17 electrons, and the two across it 1.93 each on average; Br2's p orbital along the axis of Vzz holds 1.15 electrons, and the two across it 1.92 each on average. These counts move charge from anions to cations, so they compare only between sites with like neighbours, and to about 0.03 electron. In our tests such counts followed large changes of a gradient, but not always those of about 10%.", "Where the asymmetry is near 1, Vzz's sign and axis say little.", "The remaining notes are on the crystal's structure and ground state.", "Its volume ends 6% smaller than in the measured structure from which it began. The calculation leaves out thermal and zero-point expansion.", "In our tests on crystals of molecules, so narrow a gap in r²SCAN+rVV10 was typically 25 to 40% narrower than HSE06's, which may itself be too narrow."]}, "run_times": {"this_property": ["r²SCAN+rVV10 single point with electric field gradients (50 atoms, 80 k-points): 29 s on 16 vCPUs (Intel Xeon).", "r²SCAN+rVV10 single point (50 atoms, 80 k-points): 54 s on 16 vCPUs (Intel Xeon).", "Together these used 22 vCPU-minutes."]}}